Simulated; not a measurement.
{"formula": "Li2MoO4", "space_group": "R-3", "property": "relaxed structure and ground state", "method": {"name": "r²SCAN+D3", "program": "dft", "in_general": "The crystal is relaxed with density functional theory in a plane-wave PAW code, using r²SCAN+D3, with spin. That is r²SCAN, a meta-GGA functional, with the D3(BJ) correction for dispersion forces. DFT starts from a learned potential's guess (PET-MAD or PET-OMat) where that lies near the starting structure, and from the starting structure too where the guess goes far. A few collinear magnetic orders are tried wherever a moment survives, and the relaxation keeps the starting symmetry unless such an order lowers it. All this is at 0 K, for perfectly ordered crystals, without zero-point energy, spin–orbit coupling or a Hubbard U. D3 adds an attraction between pairs of atoms, whose strength goes by their elements and their numbers of neighbours. It is used with Becke–Johnson damping and without its three-body term. D4 has one, but its pair terms differ too, since they depend on charges and have other fitted numbers. In the binding between layers, chains or molecules, that difference outweighed the triples in about half of 38 crystals that we compared. For some elements the pairs' strength can change abruptly with the number of neighbours, which put steps of up to 75 meV per atom in the energies of their measured crystals as we scaled the cells. Such steps turned up with Cr, Mn, Fe, Co, Ni, Ge, Mo, Tc, Ru, Pd, In, Sn, W, Re, Tl and Pb, though seldom with some of them."}, "notes": ["The dispersion term of r²SCAN+D3 can change abruptly with an atom's number of neighbours. As we scaled measured crystals' cells, this put steps of up to 13 meV per atom in the energies of some with Mo. We didn't check this crystal or its elements' references for such a step. One could make its cell and energy wrong."], "structure": {"cell": {"a": 14.219, "c": 9.49}, "sites": [["Li", "18f", 0.0196, 0.2116, 0.414], ["Li", "18f", 0.0238, 0.2142, 0.0847], ["Mo", "18f", 0.02, 0.2154, 0.7493], ["O", "18f", 0.0012, 0.3289, 0.7481], ["O", "18f", 0.0885, 0.2142, 0.5944], ["O", "18f", 0.0906, 0.2157, 0.9035], ["O", "18f", 0.0982, 0.2082, 0.2499]], "relaxed_in": "r²SCAN+D3", "starting_structure": "a measured one from the Crystallography Open Database", "before_relaxation": {"space_group": "R-3", "cell": {"a": 14.318, "c": 9.576}, "sites": [["Li", "18f", 0.0194, 0.2117, 0.4139], ["Li", "18f", 0.0242, 0.2136, 0.0851], ["Mo", "18f", 0.0193, 0.2151, 0.7494], ["O", "18f", 0.0019, 0.3283, 0.7487], ["O", "18f", 0.0875, 0.2138, 0.5965], ["O", "18f", 0.0889, 0.2145, 0.9019], ["O", "18f", 0.0996, 0.2098, 0.2502]]}}, "values": {"volume_Å3_per_atom": 13.19, "density_g_per_cm3": 3.13, "formation_energy_eV_per_atom": -2.324, "band_gap_eV": 4.83, "least_direct_gap_eV": 4.87, "magnetic_order": "none"}, "measured": ["Measured at 150 K: a = 14.318 Å and c = 9.576 Å (Yip et al., Dalton Transactions, 2009; COD 7024042). The relaxed volume is 2.3% smaller. In the measured cell, the relaxed fractional coordinates put every atom within 0.03 Å of its measured place."], "notes_on_the_results": {"notes": ["Relaxed Li₂MoO₄: space group R-3, 42 atoms in the primitive cell, 13.19 Å³ per atom, 3.13 g/cm³", "Neighbours: Li1 and Li2 have 4 O at 1.92 to 1.97 Å [LiO₄ tetrahedron, angles 100 to 116°]. Mo has 4 O (1 at 1.76 and 3 at 1.77 Å) [MoO₄ tetrahedron]. O1, O2, O3 and O4 have 1 Mo at 1.76 to 1.77 Å and 2 Li at 1.92 to 1.97 Å. The shortest Li–Li distance is 3.13 Å and Li–Mo 3.18 Å.", "Formation energy: −2.324 eV per atom, from bcc Li (space group Im-3m), bcc Mo (space group Im-3m) and O₂ molecules.", "Magnetism: no moments survive from a start with parallel spins.", "Band gap (r²SCAN+D3): 4.83 eV, indirect, from Γ to a point near k = (1, −0.04, 0.01). The least direct gap is 4.87 eV, at a point near k = (0.83, −0.82, 0.02). Here k is in the reciprocal axes of the conventional cell."]}, "run_times": {"this_calculation": ["The learned potential PET-MAD, first guess at the structure, which DFT may not use (42 atoms): 11 s on 4 vCPUs (AMD EPYC).", "r²SCAN+D3 single point, 2 runs (42 atoms): 12 s (3×3×3 k-mesh, spin-polarised) and 13 s (80 k-points) on 16 vCPUs (Intel Xeon).", "r²SCAN+D3 relaxation (42 atoms, 3×3×3 k-mesh, 5 steps): 12 s on 16 vCPUs (Intel Xeon).", "r²SCAN+D3 single point with band energies, 3 runs (42 atoms, 3×3×3 k-mesh): from 12 s (bands at 19 k-points) to 42 s (bands at 48 k-points) on 16 vCPUs, summing to 72 s.", "s-dftd3, D3 dispersion energies at several volumes (42 atoms): 1 s on 4 vCPUs (AMD EPYC).", "Together these used 30 vCPU-minutes."]}}